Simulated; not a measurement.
{"formula": "As2Te3", "space_group": "C2/m", "property": "a calculation that gave no result", "of": {"calculation": "a search for hops in a learned potential", "settings": {"ion": "Te", "by": "interstitial"}}, "method": {"name": "a search for hops in a learned potential, for the crystal as relaxed in r²SCAN+rVV10", "program": "UPET 0.3.1, and the DFT code"}, "notes": ["The remaining notes are on the crystal's structure and ground state.", "Without spin–orbit coupling, a narrow gap in r²SCAN+rVV10 of a compound of Sb, Te, Hg or Tl can be too wide as well as too narrow.", "With spin–orbit coupling a gap in r²SCAN+rVV10 is usually too narrow, so it needn't be nearer the real one than the gap without."], "structure": {"cell": {"a": 14.624, "b": 4.022, "c": 9.994, "beta": 94.77}, "sites": [["As", "4i", 0.1179, 0, 0.4386], ["As", "4i", 0.295, 0, 0.8586], ["Te", "4i", 0.1284, 0, 0.9681], ["Te", "4i", 0.2787, 0, 0.336], ["Te", "4i", 0.465, 0, 0.712]], "relaxed_in": "r²SCAN+rVV10", "starting_structure": "a measured one from the Crystallography Open Database"}, "ground_state": {"method": "r²SCAN+rVV10", "program": "dft", "energy_above_hull_meV_per_atom": 0, "magnetic_order": "none"}, "notes_on_the_results": {"notes": ["No barrier is given for interstitial Te, since the learned potential PET-MAD lets the extra Te bond to another, as a neutral atom would and an ion wouldn't, so it may have missed the ion's own hops. So DFT had no sound path to calculate. The search ran in the learned potential PET-MAD, in a supercell of 50 atoms that repeats every 10.0 Å, with the crystal's lattice held. The interstitial and its saddles were then relaxed again in a cell of 300 atoms (20.1 Å), whose energies are given. The potential has no notion of charge. The interstitial can rest in several forms. Form A is a pair of Te atoms 2.73 Å apart that share one Te3 site. Form B, which is 0.14 eV higher, is a pair of Te atoms 2.64 Å apart that share one Te3 site. Form C, which is 0.38 eV higher, is a pair of Te atoms 2.68 Å apart that share one Te1 site. Form D, which is 0.46 eV higher, is at (0.08, 0.00, 0.57), with 1 As at 2.53 Å, 1 more As at 2.97 Å and 4 Te at 3.13 to 3.31 Å (1 atom of As has moved 1.2 Å). Energies are counted from the interstitial's lowest form. The interstitial's lowest hops are one from form A to form A, in which the interstitial only turns in place, 2 atoms moving by 1.93 and 1.93 Å, with its saddle at 0.04 eV; one from form A to form A, in which 3 atoms move together, by 2.83, 1.62 and 1.15 Å, at 0.06 eV; one from form A to form A, in which 3 atoms move together, by 1.86, 1.15 and 1.15 Å, at 0.08 eV; one from form A to form B, in which the interstitial only turns in place, 2 atoms moving by 1.39 and 1.22 Å, at 0.18 eV; one from form A to form A, in which 3 atoms move together, by 2.97, 1.15 and 1.15 Å, at 0.33 eV (0.53 in the smaller cell). Of 40 candidate hops, 29 were followed to a saddle. As the potential relaxes them, without DFT, the hops that it followed to a saddle cross the crystal along b at 0.06 eV. That figure doesn't count as a value. Every barrier, place, length and energy here, but the perfect crystal's, comes from structures that the learned potential relaxed and DFT didn't. In the supercell the potential has 0.12 eV for the saddle that limits its own easiest path, and on the same structures, with no atom moved, a second potential, PET-OMat, has −0.03 eV."]}, "run_times": {"this_calculation": ["The learned potential PET-MAD, relaxations and nudged elastic bands for an interstitial's hops (51 atoms, at least 29 paths, minima and saddles relaxed again with 301 atoms): 31 min on 16 vCPUs (Intel Xeon)."]}}